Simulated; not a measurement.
{"material": "amorphous SiO₂/largely crystalline HfO₂ with an oxide layer of 50% U and 50% Zr", "family": "dipole layers between amorphous silica and largely crystalline hafnia", "design": {"dopant": "U", "codopant": "Zr", "share": 50}, "added_cations_1e14_per_cm2": {"U": 3.63, "Zr": 3.63}, "method": "Learned potentials made this structure. NEP89 quenched the two films, and PET-MAD relaxed them, and then, with every mass set to 25 u, melted the middle of the stack at 5000 K, held it at 3200 K for 4.5 ps, cooled it to 1400 K in 9 ps and then to 100 K, and relaxed it. r²SCAN at 500 eV (PAW, Γ point, dipole correction) then relaxed it for up to 12 steps, towards 0.12 eV/Å. Atoms tagged 0 stayed where the potentials put them, and those tagged 2 moved as one body. The undoped stacks' and crystalline oxides' values were calculated beforehand in the DFT code, with the same PAW files. A threshold shift is the vacuum step of a blank, which is the same stack with a layer of HfO₂, less this stack's.", "check_against_measurements": "This method missed its check: for six elements, differences between mean shifts were 0.32 V off, where 0.25 was allowed and predicting no change gives 0.44. That supports a large change's direction, and not its size. The other quantities are unchecked. No measured shift was compared for U. No measured shift was compared for Zr.", "limits": "There is no silicon channel, gate metal or fixed charge, and the layer was put at the interface by hand. The potentials have no explicit long-range electrostatics. PET-MAD's energies favour large dipoles more than r²SCAN's do, so it probably exaggerates differences between layers. The slab's free faces can set its gap. The melt's height is fixed by an assumed volume for each oxide, which the added thickness mostly repeats.", "note": "This is one small glass. Its step scatters from glass to glass by 0.6 to 1.2 V, depending on the layer, so only the mean of many is a prediction. A state's shares are as the DFT code divides it among the atoms, and another division would give other shares.", "zero_of_the_shifts": "The blank only adds HfO₂ to HfO₂, which should shift nothing, yet its vacuum step lies 0.26 ± 0.05 V from that of the stack with no layer, for an unknown cause. So the zero of these shifts is unsure by about that much, and those from the blank were mostly more negative than the measured ones. This layer's mean shift is negative from the blank and positive from the stack with no layer, so the calculation doesn't show which way it moves a threshold.", "threshold_shift_of_all_cells_V": {"mean": -0.184, "standard_error": 0.067, "cells": 123, "mean_from_the_stack_with_no_layer": 0.084}, "r2SCAN": {"vacuum_step_hafnia_less_silica_eV": -1.287, "slab_gap_eV": 1.626, "highest_filled_state_shares": {"Si": 0.0, "O": 0.94, "Hf": 0.04, "U": 0.02, "Zr": 0.01}, "lowest_empty_state_shares": {"Si": 0.0, "O": 0.1, "Hf": 0.0, "U": 0.9, "Zr": 0.0}, "threshold_shift_V": -0.253, "largest_force_left_eV_per_angstrom": 0.077, "dopants": {"U": {"effective_coordination_number": 4.26, "oxygen_bond_angstrom": 1.991, "share_of_its_oxygens_on_Si": 0.28, "share_of_its_oxygens_on_Hf": 0.33}, "Zr": {"effective_coordination_number": 5.57, "oxygen_bond_angstrom": 2.083, "share_of_its_oxygens_on_Si": 0.0, "share_of_its_oxygens_on_Hf": 0.9}}, "Si_O_Si_bridges": 44, "oxygens_on_one_Si": 8, "O_O_bonds": 0}, "structure_from_the_learned_potentials": {"cell_angstrom": [10.5, 10.5, 30.0], "elements": "Si O Si O O O O Si Si Si O Si Si O O O O O Si O O O Si Si O O Si O O Si Si O Si O O O O O Si O O Si O O O O O Si Si O O O O Si Si O O O O O O Si Si O O O O Si O Si O O O Hf Hf O Hf Hf O Hf Hf O O O O O O O O O Hf Hf Hf O O O O O O O Hf Hf Hf Hf O O O O Hf O O O Hf O O Hf O O O O O Hf O O O O O Hf O O O O Hf O Hf Hf Hf Hf O O O O O Hf O U O O O O O U O U U O O O Zr O O O Zr O Zr O Zr O O O O O", "tags": "1111100100001101100111010101011000010011100001010010110000011100101110112221112112112111112221111212111212121111121222121121221211121111121112211111111111111111111111111111", "positions_angstrom": [[6.357, 6.965, 9.566], [10.03, 8.294, 13.397], [1.152, 4.124, 10.713], [3.0, 9.859, 11.831], [7.18, 0.272, 9.805], [4.228, 0.771, 6.001], [3.615, 0.023, 8.355], [10.143, 6.536, 10.123], [8.544, 1.323, 6.117], [1.654, 8.799, 6.621], [7.317, 7.693, 6.098], [6.32, 3.353, 6.153], [7.681, 5.685, 11.775], [3.138, 2.946, 14.57], [10.498, 6.438, 8.542], [6.318, 6.157, 10.993], [8.775, 5.794, 10.57], [3.289, 8.769, 6.452], [4.272, 9.977, 6.97], [6.896, 8.378, 9.989], [1.748, 1.543, 12.718], [8.104, 6.472, 13.082], [1.027, 1.058, 5.832], [6.333, 3.205, 9.171], [3.034, 5.487, 8.018], [5.774, 2.575, 10.592], [7.544, 6.204, 6.741], [10.067, 8.045, 10.656], [8.376, 9.32, 7.981], [4.244, 9.272, 12.664], [6.724, 2.676, 11.928], [3.107, 3.1, 7.127], [0.102, 6.146, 6.962], [7.594, 2.522, 5.568], [7.888, 10.376, 5.701], [7.964, 3.197, 9.493], [9.104, 5.886, 6.434], [1.35, 9.315, 8.163], [1.752, 0.368, 11.634], [9.612, 0.895, 9.883], [0.833, 5.719, 10.836], [2.081, 4.222, 7.662], [1.308, 1.248, 7.438], [0.946, 4.78, 6.655], [2.177, 1.953, 5.054], [10.288, 3.248, 10.885], [8.712, 1.345, 7.761], [6.931, 9.642, 10.975], [7.343, 9.203, 6.701], [6.665, 4.953, 6.16], [8.048, 0.033, 17.878], [1.139, 9.95, 5.574], [8.152, 1.9, 11.746], [4.166, 5.594, 9.141], [8.544, 0.18, 8.885], [5.803, 9.532, 7.093], [6.145, 2.661, 7.631], [0.892, 7.412, 6.313], [7.179, 6.339, 8.319], [2.285, 5.687, 14.192], [1.592, 3.769, 9.169], [9.042, 2.337, 10.459], [2.012, 0.276, 8.549], [4.918, 3.121, 5.316], [3.584, 5.488, 10.656], [10.025, 1.533, 5.472], [1.829, 0.811, 10.05], [9.789, 8.976, 11.974], [5.374, 4.52, 9.023], [3.613, 2.255, 5.827], [4.831, 7.061, 9.03], [8.246, 9.497, 11.901], [2.063, 9.559, 23.097], [9.069, 7.888, 24.227], [0.33, 5.451, 22.619], [7.082, 8.583, 19.808], [9.137, 2.547, 22.035], [7.338, 4.059, 19.204], [9.079, 4.462, 23.125], [3.859, 9.15, 16.071], [5.575, 7.037, 20.07], [7.32, 6.643, 24.355], [6.893, 2.121, 18.976], [7.154, 1.015, 21.816], [5.567, 1.496, 23.802], [10.098, 3.312, 13.935], [8.282, 0.956, 14.874], [5.551, 4.908, 19.816], [4.194, 2.418, 18.538], [5.549, 0.161, 19.583], [3.81, 0.16, 23.634], [7.311, 0.16, 23.646], [5.567, 7.896, 24.221], [4.024, 8.417, 20.116], [3.835, 3.482, 21.488], [5.908, 7.055, 18.072], [1.976, 8.311, 16.119], [3.822, 9.082, 24.938], [9.331, 9.588, 20.365], [9.07, 1.492, 23.818], [0.337, 0.479, 19.803], [2.352, 6.157, 16.186], [3.545, 10.411, 19.807], [3.83, 5.455, 22.618], [7.249, 4.603, 14.992], [2.069, 1.496, 23.8], [7.488, 6.134, 20.659], [2.058, 6.989, 22.421], [5.482, 1.158, 17.714], [4.014, 0.94, 21.775], [0.284, 1.804, 18.211], [2.117, 1.422, 20.18], [2.051, 2.5, 21.956], [5.58, 4.468, 23.114], [3.586, 5.988, 20.591], [0.309, 0.158, 23.645], [5.56, 6.988, 22.415], [3.819, 6.641, 24.358], [0.335, 3.553, 21.612], [0.315, 9.078, 24.946], [0.253, 9.919, 17.941], [7.574, 0.261, 19.926], [7.309, 9.081, 24.946], [3.848, 5.115, 17.219], [2.079, 4.466, 23.116], [0.32, 6.637, 24.364], [7.326, 3.527, 21.485], [7.335, 5.452, 22.617], [0.329, 1.037, 21.88], [9.112, 1.668, 20.201], [6.649, 4.512, 17.452], [5.568, 9.561, 23.086], [8.999, 7.278, 14.703], [1.678, 9.344, 20.095], [3.749, 4.231, 19.026], [8.967, 7.59, 20.374], [5.557, 2.549, 22.104], [2.066, 7.891, 24.226], [5.615, 9.775, 11.891], [7.225, 7.2, 15.824], [0.266, 6.527, 20.704], [9.072, 6.985, 22.419], [9.063, 9.555, 23.1], [2.093, 7.364, 20.235], [9.147, 8.929, 16.065], [7.608, 2.77, 14.882], [1.685, 6.863, 18.268], [0.346, 10.148, 11.86], [10.479, 6.574, 15.824], [9.082, 7.493, 18.373], [9.069, 2.712, 16.531], [1.401, 3.046, 14.206], [4.942, 5.324, 14.095], [9.671, 0.683, 16.589], [3.692, 5.594, 12.695], [1.794, 4.141, 19.254], [4.209, 7.202, 15.901], [6.09, 2.106, 16.096], [0.247, 8.02, 17.267], [6.116, 2.253, 13.328], [2.104, 3.973, 12.042], [7.294, 4.184, 12.182], [5.766, 5.769, 16.252], [5.786, 9.666, 16.764], [7.297, 8.481, 17.448], [4.166, 9.726, 14.214], [0.302, 3.776, 18.018], [3.582, 10.424, 17.759], [9.229, 4.525, 18.93], [4.13, 7.632, 12.577], [0.647, 1.14, 15.475], [1.296, 4.304, 16.319]]}, "structure_after_r2SCAN": {"cell_angstrom": [10.5, 10.5, 30.0], "elements": "Si O Si O O O O Si Si Si O Si Si O O O O O Si O O O Si Si O O Si O O Si Si O Si O O O O O Si O O Si O O O O O Si Si O O O O Si Si O O O O O O Si Si O O O O Si O Si O O O Hf Hf O Hf Hf O Hf Hf O O O O O O O O O Hf Hf Hf O O O O O O O Hf Hf Hf Hf O O O O Hf O O O Hf O O Hf O O O O O Hf O O O O O Hf O O O O Hf O Hf Hf Hf Hf O O O O O Hf O U O O O O O U O U U O O O Zr O O O Zr O Zr O Zr O O O O O", "tags": "1111100100001101100111010101011000010011100001010010110000011100101110112221112112112111112221111212111212121111121222121121221211121111121112211111111111111111111111111111", "positions_angstrom": [[6.347, 6.994, 9.532], [10.059, 8.121, 13.314], [1.14, 4.083, 10.69], [2.968, 9.624, 11.776], [7.194, 0.264, 9.836], [4.228, 0.771, 6.001], [3.615, 0.023, 8.355], [10.092, 6.462, 10.109], [8.544, 1.323, 6.117], [1.654, 8.799, 6.621], [7.317, 7.693, 6.098], [6.32, 3.353, 6.153], [7.61, 5.578, 11.679], [3.299, 2.875, 14.394], [10.498, 6.438, 8.542], [6.288, 6.266, 10.996], [8.721, 5.669, 10.489], [3.289, 8.769, 6.452], [4.272, 9.977, 6.97], [6.957, 8.386, 9.898], [1.884, 1.372, 12.687], [8.161, 6.2, 13.02], [1.027, 1.058, 5.832], [6.308, 3.162, 9.17], [3.034, 5.487, 8.018], [5.707, 2.392, 10.494], [7.544, 6.204, 6.741], [9.981, 7.975, 10.617], [8.376, 9.32, 7.981], [4.237, 9.049, 12.589], [6.614, 2.565, 11.848], [3.107, 3.1, 7.127], [0.102, 6.146, 6.962], [7.594, 2.522, 5.568], [7.888, 10.376, 5.701], [7.934, 3.153, 9.511], [9.104, 5.886, 6.434], [1.35, 9.315, 8.163], [1.779, 0.208, 11.602], [9.605, 0.876, 9.9], [0.771, 5.658, 10.858], [2.081, 4.222, 7.662], [1.308, 1.248, 7.438], [0.946, 4.78, 6.655], [2.177, 1.953, 5.054], [10.288, 3.207, 10.887], [8.712, 1.345, 7.761], [6.941, 9.584, 10.956], [7.343, 9.203, 6.701], [6.665, 4.953, 6.16], [8.255, -0.378, 17.75], [1.139, 9.95, 5.574], [8.148, 1.957, 11.792], [4.167, 5.6, 9.133], [8.544, 0.18, 8.885], [5.803, 9.532, 7.093], [6.145, 2.661, 7.631], [0.892, 7.412, 6.313], [7.179, 6.339, 8.319], [2.455, 5.477, 14.082], [1.576, 3.752, 9.149], [9.033, 2.315, 10.468], [2.012, 0.276, 8.549], [4.918, 3.121, 5.316], [3.531, 5.504, 10.626], [10.025, 1.533, 5.472], [1.833, 0.759, 10.062], [9.773, 8.894, 11.95], [5.375, 4.509, 9.094], [3.613, 2.255, 5.827], [4.821, 7.068, 9.002], [8.235, 9.438, 11.912], [2.293, 9.052, 22.932], [9.299, 7.38, 24.062], [0.56, 4.944, 22.453], [7.317, 8.113, 19.714], [9.368, 2.047, 21.888], [7.571, 3.592, 19.081], [9.308, 3.954, 22.959], [4.061, 8.774, 15.976], [5.806, 6.56, 19.946], [7.55, 6.135, 24.19], [7.084, 1.662, 18.894], [7.388, 0.532, 21.669], [5.797, 0.988, 23.636], [10.21, 3.084, 13.889], [8.511, 0.554, 14.646], [5.788, 4.438, 19.705], [4.427, 1.982, 18.361], [5.775, -0.342, 19.427], [4.04, -0.347, 23.469], [7.541, -0.348, 23.48], [5.796, 7.389, 24.055], [4.239, 7.926, 19.992], [4.069, 2.978, 21.313], [6.146, 6.61, 17.96], [2.204, 7.914, 16.058], [4.052, 8.575, 24.772], [9.58, 9.11, 20.189], [9.3, 0.984, 23.652], [0.565, 0.02, 19.63], [2.612, 5.802, 16.14], [3.776, 9.91, 19.685], [4.06, 4.947, 22.452], [7.322, 4.14, 14.821], [2.299, 0.988, 23.634], [7.729, 5.644, 20.499], [2.288, 6.481, 22.255], [5.722, 0.716, 17.6], [4.239, 0.433, 21.609], [0.442, 1.434, 18.074], [2.344, 0.938, 20.009], [2.277, 1.998, 21.795], [5.81, 3.961, 22.949], [3.808, 5.505, 20.432], [0.539, -0.35, 23.479], [5.79, 6.48, 22.249], [4.049, 6.133, 24.192], [0.562, 3.052, 21.453], [0.545, 8.57, 24.78], [0.486, 9.547, 17.725], [7.803, -0.222, 19.8], [7.539, 8.573, 24.78], [4.077, 4.695, 17.123], [2.309, 3.958, 22.95], [0.55, 6.129, 24.199], [7.56, 3.039, 21.333], [7.565, 4.945, 22.452], [0.565, 0.538, 21.718], [9.338, 1.19, 20.054], [6.869, 4.065, 17.345], [5.798, 9.053, 22.92], [9.164, 6.946, 14.588], [1.886, 8.844, 19.888], [3.998, 3.769, 18.914], [9.196, 7.112, 20.231], [5.792, 2.05, 21.941], [2.296, 7.384, 24.06], [5.591, 9.596, 11.828], [7.444, 6.756, 15.735], [0.492, 6.042, 20.548], [9.302, 6.477, 22.254], [9.293, 9.048, 22.934], [2.308, 6.877, 20.085], [9.304, 8.528, 15.961], [7.758, 2.324, 14.677], [1.842, 6.375, 18.107], [0.337, 10.068, 11.846], [10.668, 6.224, 15.647], [9.307, 7.049, 18.234], [9.131, 2.278, 16.392], [1.528, 2.866, 14.136], [5.085, 5.124, 14.015], [9.851, 0.335, 16.449], [3.843, 5.339, 12.625], [2.043, 3.693, 19.188], [4.443, 6.83, 15.866], [6.334, 1.626, 15.944], [0.428, 7.621, 17.115], [6.074, 2.037, 13.236], [2.154, 3.857, 11.955], [6.93, 4.149, 11.986], [5.985, 5.341, 16.167], [6.009, 9.226, 16.628], [7.512, 8.059, 17.332], [4.212, 9.473, 14.146], [0.562, 3.418, 17.958], [3.804, 9.999, 17.642], [9.461, 4.097, 18.832], [4.127, 7.404, 12.533], [0.822, 0.852, 15.352], [1.491, 3.966, 16.215]]}, "run_times": ["melt and quench of 2 cells with the learned potential PET-MAD, 64 runs (172 atoms): 4,223 to 6,069 s each on 4 vCPUs (AMD EPYC).", "r²SCAN relaxation, 127 runs (172 atoms): 439 to 5,403 s each on 16 vCPUs (AMD EPYC, Intel Xeon).", "HSE06 single point, 4 runs (172 atoms): 706 to 1,193 s each on 16 vCPUs (AMD EPYC, Intel Xeon)."]}